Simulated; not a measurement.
{"formula": "CdO", "space_group": "I4/mcm", "property": "vacancy", "of": {"defect": "O vacancy", "charge": 0}, "method": {"name": "r²SCAN supercell, relaxed in a fixed cell", "program": "dft", "known_error": "In 25 pure metals the vacancy's energy was 0.3 eV from the measured one on average and up to 1.1 eV off, and O's in twelve oxides 0.8 eV and up to 1.9; no alloy or metallic compound was checked, and of magnetic compounds only two oxides, whose O vacancies were 0.3 and 0.9 eV too high."}, "notes": ["Only the neutral defect was calculated, though in a crystal with a gap a charged one may cost less.", "The remaining notes are on the crystal's structure and ground state.", "The gap of an oxide of Zn, Cd, In or tetravalent Sn in r²SCAN is often half the real one."], "values": {"formation_energy_with_its_atom_put_in_its_element_eV": null, "element_as": null, "change_of_net_moment_muB": null}, "structure": {"cell": {"a": 7.647, "c": 4.698}, "sites": [["Cd", "8h", 0.1504, 0.6504, 0], ["O", "8h", 0.3531, 0.8531, 0]], "relaxed_in": "r²SCAN", "starting_structure": "a calculated one from the Alexandria database"}, "ground_state": {"method": "r²SCAN", "program": "dft", "energy_above_hull_meV_per_atom": 110, "magnetic_order": "none"}, "notes_on_the_results": {"notes": ["Its energy isn't settled. The electrons or holes that it frees crowd the bands of so small a supercell, which can make its energy far too high. In a supercell of 64 atoms that repeats every 10.8 Å, the calculation gave 1.98 eV for the vacancy, against O₂ molecules. That is after 0.82 eV was taken off, by an estimate, for electrons or holes that crowd the bands. A lone vacancy's energy in this crystal may be very different, so nothing here counts as a value. A learned potential (PET-OMat) gave DFT its first guess.", "The remaining notes are on the crystal's structure and ground state.", "The crystal lies 110 meV per atom above another structure of this formula, a measured one (COD 9006671) in space group Fm-3m."]}, "run_times": {"this_property": ["The learned potential PET-OMat, relaxations of a supercell with a vacancy (63 atoms, 1 defect position): 27 s on 16 vCPUs (AMD EPYC).", "r²SCAN relaxation in a fixed cell, 2 runs (16 k-points): 46 s (64 atoms, 4 steps) and 52 s (63 atoms, 5 steps) on 16 vCPUs (Intel Xeon).", "r²SCAN single point, 4 runs (63 atoms): from 27 s to 99 s (both of those: 16 k-points, spin-polarised) on 16 vCPUs, summing to 3.8 min.", "r²SCAN single point, 2 runs (8 atoms): 21 s (128 k-points) and 44 s (288 k-points) on 4 vCPUs (Intel Xeon).", "Together these used 98 vCPU-minutes.", "Its runs, timed or not, include those on the perfect crystal, but not any shared ones behind its element's energy."]}}